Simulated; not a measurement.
{"material": "amorphous SiO₂/largely crystalline HfO₂ with an oxide layer of 50% Ga and 50% Mo", "family": "dipole layers between amorphous silica and largely crystalline hafnia", "design": {"dopant": "Ga", "codopant": "Mo", "share": 50}, "added_cations_1e14_per_cm2": {"Ga": 3.63, "Mo": 3.63}, "method": "Learned potentials made this structure. NEP89 quenched the two films, and PET-MAD relaxed them, and then, with every mass set to 25 u, melted the middle of the stack at 5000 K, held it at 3200 K for 4.5 ps, cooled it to 1400 K in 9 ps and then to 100 K, and relaxed it. r²SCAN at 500 eV (PAW, Γ point, dipole correction) then relaxed it for up to 12 steps, towards 0.12 eV/Å. Atoms tagged 0 stayed where the potentials put them, and those tagged 2 moved as one body. The undoped stacks' and crystalline oxides' values were calculated beforehand in the DFT code, with the same PAW files. A threshold shift is the vacuum step of a blank, which is the same stack with a layer of HfO₂, less this stack's.", "check_against_measurements": "This method missed its check: for six elements, differences between mean shifts were 0.32 V off, where 0.25 was allowed and predicting no change gives 0.44. That supports a large change's direction, and not its size. The other quantities are unchecked. No measured shift was compared for Ga. No measured shift was compared for Mo.", "limits": "There is no silicon channel, gate metal or fixed charge, and the layer was put at the interface by hand. The potentials have no explicit long-range electrostatics. PET-MAD's energies favour large dipoles more than r²SCAN's do, so it probably exaggerates differences between layers. The slab's free faces can set its gap. The melt's height is fixed by an assumed volume for each oxide, which the added thickness mostly repeats.", "note": "This is one small glass. Its step scatters from glass to glass by 0.6 to 1.2 V, depending on the layer, so only the mean of many is a prediction. A state's shares are as the DFT code divides it among the atoms, and another division would give other shares.", "zero_of_the_shifts": "The blank only adds HfO₂ to HfO₂, which should shift nothing, yet its vacuum step lies 0.26 ± 0.05 V from that of the stack with no layer, for an unknown cause. So the zero of these shifts is unsure by about that much, and those from the blank were mostly more negative than the measured ones.", "threshold_shift_of_all_cells_V": {"mean": -0.004, "standard_error": 0.075, "cells": 128, "mean_from_the_stack_with_no_layer": 0.261}, "r2SCAN": {"vacuum_step_hafnia_less_silica_eV": -1.071, "slab_gap_eV": 2.263, "highest_filled_state_shares": {"Si": 0.0, "O": 0.95, "Hf": 0.05, "Ga": 0.0, "Mo": 0.0}, "lowest_empty_state_shares": {"Si": 0.0, "O": 0.36, "Hf": 0.04, "Ga": 0.01, "Mo": 0.59}, "threshold_shift_V": -0.77, "largest_force_left_eV_per_angstrom": 0.109, "dopants": {"Ga": {"effective_coordination_number": 4.11, "oxygen_bond_angstrom": 1.862, "share_of_its_oxygens_on_Si": 0.29, "share_of_its_oxygens_on_Hf": 0.59}, "Mo": {"effective_coordination_number": 4.36, "oxygen_bond_angstrom": 1.809, "share_of_its_oxygens_on_Si": 0.16, "share_of_its_oxygens_on_Hf": 0.58}}, "Si_O_Si_bridges": 43, "oxygens_on_one_Si": 10, "O_O_bonds": 0}, "structure_from_the_learned_potentials": {"cell_angstrom": [10.5, 10.5, 30.0], "elements": "Si O O O O Si Si O O O Si O Si O O Si Si O Si Si O O O O O O O Si O O Si O O O O O O O Si O Si Si O O Si O Si O O O O Si O O O O Si O O O Si O O Si O O Si O O Si Si Si O O O O Hf O O Hf Hf O O O O O Hf O O O O O Hf O O O Hf O O O O O O Hf O O Hf Hf Hf O O O O O Hf O O Hf Hf Hf O O Hf O O Hf O O O O Hf Hf O O Hf O Hf O Hf Hf O Hf Hf O O O Ga Mo Ga Mo O O O O O O O Ga O O O Mo Ga O O O O Mo O O", "tags": "11111010010010001101010101001101001111001001101010010010000111100101101111211121121112111212112221221111212212122111111222222121212211222212222211111111111111111111111111", "positions_angstrom": [[7.789, 5.654, 10.165], [7.374, 0.313, 13.501], [0.242, 7.749, 11.57], [7.421, 5.602, 15.116], [7.259, 4.111, 10.168], [1.683, 9.349, 6.095], [0.078, 6.588, 10.434], [3.358, 4.165, 8.691], [4.925, 0.256, 5.852], [9.213, 5.872, 10.94], [9.61, 0.079, 6.279], [5.833, 0.377, 8.319], [2.443, 1.141, 11.046], [0.012, 7.313, 8.971], [5.95, 8.423, 5.523], [5.747, 9.278, 8.589], [8.132, 2.73, 10.121], [2.057, 2.513, 11.866], [7.364, 8.308, 6.367], [2.331, 10.012, 13.688], [2.105, 6.207, 7.938], [0.471, 4.068, 12.955], [8.967, 1.576, 6.101], [9.499, 1.769, 12.925], [4.511, 8.769, 7.644], [5.618, 8.968, 10.172], [7.072, 8.589, 7.951], [4.584, 9.181, 6.05], [9.544, 3.196, 10.815], [9.216, 8.537, 13.863], [1.116, 0.447, 8.4], [0.8, 9.571, 13.285], [8.209, 4.13, 6.791], [3.106, 8.949, 5.372], [8.796, 3.214, 15.562], [2.817, 5.13, 12.5], [7.587, 1.537, 11.087], [6.767, 8.29, 12.643], [8.014, 2.541, 7.023], [8.266, 6.064, 8.692], [8.721, 4.683, 14.773], [0.682, 6.831, 7.567], [0.907, 7.991, 6.488], [9.178, 9.976, 11.671], [5.887, 7.898, 11.391], [1.533, 2.036, 8.385], [8.346, 0.759, 12.319], [8.243, 2.182, 8.595], [1.331, 5.54, 10.254], [2.145, 10.183, 7.407], [6.48, 2.259, 6.616], [10.044, 8.881, 12.474], [10.131, 0.107, 7.837], [10.202, 5.732, 6.911], [6.28, 2.89, 19.922], [7.892, 6.78, 6.198], [8.597, 5.654, 7.142], [3.987, 2.076, 7.425], [8.492, 9.428, 5.96], [10.047, 5.504, 15.107], [2.036, 3.767, 12.894], [3.89, 5.926, 10.219], [6.643, 6.646, 10.658], [5.31, 1.259, 7.057], [0.48, 10.253, 5.401], [3.523, 1.759, 9.987], [3.064, 2.584, 8.623], [1.404, 0.25, 10.07], [4.452, 7.426, 12.04], [2.675, 5.5, 9.258], [4.133, 5.847, 11.835], [9.641, 3.319, 12.445], [3.684, 7.789, 20.084], [4.73, 0.24, 18.685], [1.928, 9.287, 22.814], [8.951, 1.409, 18.354], [7.627, 7.849, 17.552], [9.194, 0.458, 15.711], [8.926, 9.287, 22.813], [10.466, 9.339, 15.432], [1.904, 6.646, 20.419], [3.678, 8.961, 24.627], [3.749, 5.462, 21.041], [10.338, 4.726, 17.676], [0.124, 5.395, 20.864], [1.924, 1.314, 22.613], [0.462, 6.302, 16.686], [7.053, 7.968, 21.001], [1.157, 7.312, 18.524], [5.427, 4.035, 22.813], [0.041, 0.053, 20.647], [8.928, 4.039, 22.816], [5.511, 6.786, 20.491], [3.885, 1.451, 16.113], [3.677, 1.268, 24.567], [0.176, 6.52, 24.578], [3.679, 10.4, 23.096], [5.358, 5.058, 12.557], [7.177, 6.519, 24.572], [1.928, 4.039, 22.811], [0.431, 2.453, 20.641], [7.241, 0.507, 20.854], [3.688, 0.124, 21.087], [5.306, 1.146, 20.406], [0.18, 3.709, 24.626], [7.206, 5.418, 20.99], [5.427, 7.814, 24.203], [0.176, 10.402, 23.097], [8.706, 7.066, 20.586], [7.176, 3.709, 24.628], [8.761, 8.674, 19.022], [0.176, 8.962, 24.626], [8.925, 1.315, 22.616], [1.793, 1.897, 18.362], [2.048, 1.192, 20.348], [5.412, 5.182, 19.093], [6.76, 1.332, 16.552], [0.34, 4.029, 19.417], [9.019, 1.46, 20.446], [8.926, 7.815, 24.204], [8.928, 6.566, 22.619], [3.678, 6.519, 24.575], [5.426, 2.563, 24.202], [5.425, 1.314, 22.616], [0.177, 1.269, 24.569], [2.403, 0.384, 17.293], [7.175, 8.96, 24.627], [9.599, 7.843, 16.641], [5.425, 6.562, 22.619], [1.37, 7.859, 15.357], [8.927, 2.564, 24.202], [1.926, 7.816, 24.207], [2.564, 3.397, 14.433], [0.192, 7.893, 20.776], [0.177, 5.154, 23.104], [5.428, 9.285, 22.811], [3.678, 5.152, 23.102], [7.178, 1.268, 24.574], [0.264, 9.059, 19.097], [7.178, 5.151, 23.101], [1.926, 6.566, 22.622], [1.927, 2.564, 24.199], [7.178, 10.402, 23.1], [3.677, 3.71, 24.627], [3.337, 8.806, 14.116], [2.136, 4.933, 19.256], [4.3, 8.973, 18.793], [7.173, 4.276, 19.208], [5.87, 5.409, 14.241], [8.373, 1.76, 16.629], [0.582, 9.998, 17.252], [4.748, 6.737, 15.041], [8.017, 6.144, 18.751], [2.912, 0.22, 12.337], [5.334, 3.758, 15.092], [8.506, 4.211, 13.208], [8.78, 3.52, 19.915], [7.353, 9.098, 14.136], [2.596, 6.101, 16.339], [3.694, 3.85, 17.362], [3.682, 2.539, 20.236], [3.281, 7.591, 15.613], [3.825, 4.228, 19.54], [3.546, 8.774, 16.97], [5.853, 7.93, 18.581], [1.85, 0.15, 15.14], [2.208, 9.955, 19.131], [3.841, 3.166, 15.789], [7.401, 3.694, 17.618], [7.066, 8.69, 15.868]]}, "structure_after_r2SCAN": {"cell_angstrom": [10.5, 10.5, 30.0], "elements": "Si O O O O Si Si O O O Si O Si O O Si Si O Si Si O O O O O O O Si O O Si O O O O O O O Si O Si Si O O Si O Si O O O O Si O O O O Si O O O Si O O Si O O Si O O Si Si Si O O O O Hf O O Hf Hf O O O O O Hf O O O O O Hf O O O Hf O O O O O O Hf O O Hf Hf Hf O O O O O Hf O O Hf Hf Hf O O Hf O O Hf O O O O Hf Hf O O Hf O Hf O Hf Hf O Hf Hf O O O Ga Mo Ga Mo O O O O O O O Ga O O O Mo Ga O O O O Mo O O", "tags": "11111010010010001101010101001101001111001001101010010010000111100101101111211121121112111212112221221111212212122111111222222121212211222212222211111111111111111111111111", "positions_angstrom": [[7.795, 5.672, 10.162], [7.431, 0.334, 13.386], [0.32, 7.756, 11.514], [7.519, 5.587, 15.006], [7.265, 4.133, 10.163], [1.683, 9.349, 6.095], [0.091, 6.578, 10.42], [3.358, 4.165, 8.691], [4.925, 0.256, 5.852], [9.214, 5.906, 10.945], [9.61, 0.079, 6.279], [5.833, 0.377, 8.319], [2.494, 1.131, 10.987], [0.012, 7.313, 8.971], [5.95, 8.423, 5.523], [5.747, 9.278, 8.589], [8.143, 2.766, 10.088], [2.105, 2.498, 11.797], [7.364, 8.308, 6.367], [2.432, 9.998, 13.542], [2.105, 6.207, 7.938], [0.528, 4.07, 12.841], [8.967, 1.576, 6.101], [9.585, 1.771, 12.793], [4.511, 8.769, 7.644], [5.605, 8.998, 10.169], [7.072, 8.589, 7.951], [4.584, 9.181, 6.05], [9.591, 3.222, 10.699], [9.289, 8.567, 13.726], [1.116, 0.447, 8.4], [0.88, 9.621, 13.134], [8.209, 4.13, 6.791], [3.106, 8.949, 5.372], [9.014, 3.235, 15.341], [2.897, 5.103, 12.443], [7.606, 1.58, 11.048], [6.797, 8.267, 12.596], [8.014, 2.541, 7.023], [8.266, 6.064, 8.692], [8.831, 4.712, 14.598], [0.682, 6.831, 7.567], [0.907, 7.991, 6.488], [9.23, 9.998, 11.541], [5.898, 7.911, 11.356], [1.533, 2.036, 8.385], [8.409, 0.775, 12.216], [8.243, 2.182, 8.595], [1.334, 5.518, 10.249], [2.145, 10.183, 7.407], [6.48, 2.259, 6.616], [10.113, 8.921, 12.35], [10.131, 0.107, 7.837], [10.202, 5.732, 6.911], [6.404, 2.85, 19.577], [7.892, 6.78, 6.198], [8.597, 5.654, 7.142], [3.987, 2.076, 7.425], [8.492, 9.428, 5.96], [10.144, 5.582, 14.844], [2.088, 3.753, 12.817], [3.909, 5.958, 10.164], [6.642, 6.678, 10.591], [5.31, 1.259, 7.057], [0.48, 10.253, 5.401], [3.573, 1.743, 9.944], [3.064, 2.584, 8.623], [1.43, 0.236, 10.051], [4.471, 7.415, 11.995], [2.675, 5.5, 9.258], [4.194, 5.835, 11.764], [9.704, 3.323, 12.325], [3.813, 7.738, 19.826], [4.863, 0.207, 18.386], [2.085, 9.229, 22.512], [9.088, 1.393, 18.068], [7.762, 7.818, 17.339], [9.33, 0.47, 15.455], [9.084, 9.229, 22.51], [10.581, 9.336, 15.27], [2.054, 6.586, 20.129], [3.836, 8.903, 24.325], [3.915, 5.398, 20.736], [10.456, 4.696, 17.406], [0.264, 5.332, 20.548], [2.081, 1.256, 22.31], [0.598, 6.277, 16.447], [7.219, 7.888, 20.736], [1.31, 7.279, 18.256], [5.584, 3.977, 22.511], [0.188, 0.008, 20.372], [9.085, 3.981, 22.514], [5.662, 6.735, 20.205], [4.056, 1.404, 15.889], [3.834, 1.21, 24.265], [0.333, 6.462, 24.275], [3.836, 10.342, 22.794], [5.452, 5.052, 12.41], [7.335, 6.461, 24.27], [2.086, 3.981, 22.509], [0.57, 2.408, 20.383], [7.385, 0.473, 20.553], [3.851, 0.078, 20.789], [5.459, 1.11, 20.103], [0.337, 3.651, 24.324], [7.359, 5.347, 20.691], [5.584, 7.756, 23.901], [0.334, 10.344, 22.795], [8.874, 7.006, 20.312], [7.333, 3.651, 24.326], [8.904, 8.63, 18.804], [0.334, 8.904, 24.324], [9.082, 1.257, 22.314], [1.931, 1.893, 18.107], [2.198, 1.156, 20.099], [5.577, 5.149, 18.788], [6.886, 1.347, 16.25], [0.509, 3.949, 19.113], [9.168, 1.419, 20.168], [9.084, 7.757, 23.901], [9.086, 6.508, 22.316], [3.836, 6.461, 24.273], [5.584, 2.505, 23.9], [5.582, 1.256, 22.314], [0.334, 1.211, 24.267], [2.556, 0.369, 17.072], [7.333, 8.902, 24.325], [9.729, 7.842, 16.446], [5.582, 6.504, 22.317], [1.486, 7.86, 15.154], [9.084, 2.506, 23.9], [2.084, 7.758, 23.904], [2.61, 3.352, 14.338], [0.366, 7.842, 20.516], [0.335, 5.096, 22.801], [5.585, 9.227, 22.508], [3.835, 5.094, 22.799], [7.335, 1.21, 24.271], [0.407, 9.016, 18.849], [7.335, 5.093, 22.799], [2.083, 6.508, 22.32], [2.085, 2.506, 23.896], [7.336, 10.344, 22.797], [3.834, 3.652, 24.324], [3.438, 8.789, 13.949], [2.279, 4.87, 18.971], [4.418, 8.945, 18.56], [7.339, 4.241, 18.914], [5.99, 5.382, 14.09], [8.499, 1.776, 16.362], [0.697, 10.023, 17.053], [4.882, 6.709, 14.868], [8.153, 6.084, 18.466], [3.04, 0.208, 12.221], [5.448, 3.68, 14.813], [8.547, 4.214, 13.051], [8.914, 3.455, 19.636], [7.437, 9.133, 14.024], [2.68, 6.019, 16.043], [3.888, 3.812, 17.158], [3.828, 2.502, 19.965], [3.391, 7.551, 15.395], [3.99, 4.182, 19.232], [3.65, 8.712, 16.763], [5.981, 7.905, 18.362], [1.985, 0.158, 14.973], [2.357, 9.921, 18.887], [3.983, 3.116, 15.585], [7.56, 3.648, 17.32], [7.15, 8.736, 15.738]]}, "run_times": ["melt and quench of 2 cells with the learned potential PET-MAD, 64 runs (170 atoms): 2,516 to 6,238 s each on 4 vCPUs (AMD EPYC, Intel Xeon).", "r²SCAN relaxation, 128 runs (170 atoms): 104 to 777 s each on 16 vCPUs (AMD EPYC, Intel Xeon).", "HSE06 single point, 4 runs (170 atoms): 717 to 987 s each on 16 vCPUs (AMD EPYC, Intel Xeon)."]}